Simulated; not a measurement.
{"title": "SnCl₂(g) + H* → SnHCl₂*, at a surface Ge atom on H-covered Ge(110)", "sort": "insertion in a surface bond", "process": "epitaxy on Ge from the vapour, or its doping, pretreatment or contamination", "equation": "SnCl₂(g) + H* → SnHCl₂*", "surface": "H-covered Ge(110): unreconstructed. Each dangling bond bears H. The site is a surface Ge atom. In the equation, * marks a group on the surface.", "molecules": ["tin dichloride"], "series": [{"series": "insertion in a surface bond, as the reaction changes (crystal: Ge; face: (110); cover of the other sites: H; at a surface Ge atom)", "what_changes": "the reaction", "here": "SnCl₂(g) + H* → SnHCl₂*"}, {"series": "insertion in a surface bond, as the crystal changes (reaction: SnCl₂(g) + H* → SnHCl₂*; face: (110); cover of the other sites: H)", "what_changes": "the crystal", "here": "Ge, at a surface Ge atom"}, {"series": "insertion in a surface bond, as the face changes (reaction: SnCl₂(g) + H* → SnHCl₂*; crystal: Ge; cover of the other sites: H; at a surface Ge atom)", "what_changes": "the face", "here": "(110)"}], "method": {"slab": "The slab has 5 atomic layers, and was built at the bulk's r²SCAN+rVV10 lattice constants. Its lowest layer is held, as is the underside's ending of H. The top's reconstruction and cover were chosen, and weren't tested against others. For this record DFT relaxed all but the 24 held atoms of the slab's 84 (Ge₆₀H₂₄), in a periodic cell of 12.00 by 11.31 Å at 90° (1.36 nm²) that is 25 Å high.", "dft": "Plane-wave PAW DFT in our DFT code, with a cutoff of 510 eV (around which the plane waves fade out), a 2×2 mesh of k-points shifted from Γ by 0.5 and 0.5 of a step, Gaussian smearing of 0.02 eV and a dipole correction. Each gas is one molecule in a box, at the same cutoff. Structures were converged on r²SCAN+rVV10's own forces, to 0.03 eV/Å unless a doubt says otherwise, by our optimiser, in which a learned potential only chooses the next point. Each energy is then a single point with a search for lower electronic states, magnetic ones included. The values in HSE06-D3(BJ), rev-vdW-DF2 and RPBE are such single points on r²SCAN+rVV10's structures, and not those methods' own minima or saddles. RPBE has no dispersion term, so can put a state that dispersion binds, as it does a large adsorbed molecule, far too high.", "search": "Paths were searched with the potential PET-MAD (PET-MAD-S 1.6, learned from r²SCAN without spin), with D3(BJ) added. From 1 choice of reacting atoms it relaxed 112 poses with the bonds half made, tried to climb from 16 of them to saddles, and drove the bonds from 10 other starts, and found 25 paths, repeats included. 4 of the lowest paths were then tried in DFT. The record gives one that runs downhill from the gas if there is one, and otherwise the lowest, preferring those without side reactions. Each saddle has a negative curvature in DFT, and was followed down on both sides. A lower path, or another reaction altogether, may exist. Any barrier between the gas and the path's start wasn't searched for in DFT.", "clusters": "A value “on a cluster” is the slab's in HSE06-D3(BJ), plus the named method's less HSE06-D3(BJ)'s on H10Cl2Ge4Sn, which is cut from each structure around the reacting atoms, with H on its 7 cut bonds. A gas is its own cluster. Those runs are our DFT code's, all-electron and scalar-relativistic, with the functionals in x2c-TZVPPall with added diffuse functions, and with no counterpoise correction. CCSD(T) is on restricted Hartree–Fock orbitals, with a frozen core and frozen natural orbitals, in x2c-TZVPPall, and MP2 adds the step to x2c-QZVPPall with diffuse functions, without extrapolating. Whatever the cluster leaves out, such as most of a molecule's binding by dispersion, stays the hybrid's. As a test of the cut, the change from r²SCAN+rVV10 to HSE06-D3(BJ) in the barrier differs by 0.01 eV between cluster and slab, or 1% of that value.", "zero_point_terms": "They are harmonic, from the vibrations of 10 atoms at and around the reacting bonds, with all the others held. Each is for r²SCAN+rVV10's own states, and needn't suit a method whose value is between others.", "warnings": "The optimiser's points go through the program's interface for dynamics, which can warn of a trajectory's energy whenever the search jumps to an unrelated structure. A real change of electronic state at a given structure shows against its single point, and is then listed as a doubt."}, "known_errors": ["This sort of step hasn't been checked against measurements. Where 17 of our saddles' energies from the gas were set against experiments, mostly for small molecules on silicon and metals, r²SCAN+rVV10 was off by 0.38 eV on average (70% of their mean size), and too low in 16. On the same structures the error was 0.30 eV (55%) in rev-vdW-DF2, 0.28 eV (51%) in RPBE.", "In 94 random steps of this kind, a second search with two to four times the tries found a path more than 0.1 eV lower, or one with no barrier, in 6, where barriers averaged 1.0 eV. Six slower ones hadn't ended, and neither search can find a mechanism that wasn't among its routes.", "On our structures, mostly of non-metals, VASP's single points repeated 133 of r²SCAN+rVV10's barriers to 0.008 eV on average (1% of their mean size), and 159 reaction energies to 0.012 eV (1%). A finer k-mesh moved such values by under 0.01 eV on average (under 1%), and by 0.17 eV at most.", "Energies are electronic ones, extrapolated to no smearing, with no zero-point, thermal or entropy terms and no spin–orbit coupling. They hold for this slab and coverage, and the slab's size wasn't varied for this case."], "reacting_bonds": {"site_and_mechanism": "the Sn atom enters the Ge–H bond", "bonds_to_form": ["Sn85–Ge8", "Sn85–H83"], "bonds_to_break": ["Ge8–H83"]}, "outcome": "One saddle was found on the path.", "values": [{"quantity": "barrier", "definition": "The energy of the saddle less that of the adsorbed complex. The path itself starts 0.06 eV above the latter, and no barrier between those two was calculated.", "eV": {"r²SCAN+rVV10": 1.45, "CCSD(T) on a cluster": 1.59, "HSE06-D3(BJ)": 1.49, "rev-vdW-DF2": 1.47, "RPBE": 1.64, "ωB97M-V on a cluster": 1.58}, "agreement": "The slab's 3 methods with dispersion span 0.04 eV, or 3% of r²SCAN+rVV10's value.", "zero_point_term_to_add_eV": {"r²SCAN+rVV10": -0.04}}, {"quantity": "saddle's energy from the gas", "definition": "The energy of the saddle less that of the reactants apart. It's negative where the saddle lies below the gas's level.", "eV": {"r²SCAN+rVV10": 0.8, "CCSD(T) on a cluster": 0.91, "HSE06-D3(BJ)": 0.7, "rev-vdW-DF2": 0.87, "RPBE": 1.63, "ωB97M-V on a cluster": 0.9}, "agreement": "The slab's 3 methods with dispersion agree on the sign, and span 0.17 eV, or 21% of r²SCAN+rVV10's value. RPBE, without dispersion, has the same sign as r²SCAN+rVV10.", "zero_point_term_to_add_eV": {"r²SCAN+rVV10": -0.04}}, {"quantity": "reverse barrier", "definition": "The energy of the saddle less that of the path's end.", "eV": {"r²SCAN+rVV10": 1.48, "CCSD(T) on a cluster": 1.61, "HSE06-D3(BJ)": 1.56, "rev-vdW-DF2": 1.28, "RPBE": 1.4, "ωB97M-V on a cluster": 1.64}, "agreement": "The slab's 3 methods with dispersion span 0.28 eV, or 19% of r²SCAN+rVV10's value.", "zero_point_term_to_add_eV": {"r²SCAN+rVV10": -0.05}}, {"quantity": "adsorption energy", "definition": "The energy of the adsorbed complex less that of the reactants apart. It's negative where the gas binds, before it reacts. Only places near the reacting sites were searched.", "eV": {"r²SCAN+rVV10": -0.65, "CCSD(T) on a cluster": -0.68, "HSE06-D3(BJ)": -0.8, "rev-vdW-DF2": -0.6, "RPBE": -0.01, "ωB97M-V on a cluster": -0.69}, "agreement": "The slab's 3 methods with dispersion agree on the sign, and span 0.20 eV, or 31% of r²SCAN+rVV10's value.", "zero_point_term_to_add_eV": {"r²SCAN+rVV10": 0.01}}, {"quantity": "reaction energy", "definition": "The energy of the path's end less that of the reactants apart. It's negative where the step releases energy. The product is the minimum in which this path ends, and may not be the lowest.", "eV": {"r²SCAN+rVV10": -0.68, "CCSD(T) on a cluster": -0.71, "HSE06-D3(BJ)": -0.86, "rev-vdW-DF2": -0.41, "RPBE": 0.22, "ωB97M-V on a cluster": -0.74}, "agreement": "The slab's 3 methods with dispersion agree on the sign, and span 0.45 eV, or 66% of r²SCAN+rVV10's value. RPBE, without dispersion, has the opposite sign to r²SCAN+rVV10.", "zero_point_term_to_add_eV": {"r²SCAN+rVV10": 0.02}}], "rate_constants": {"about": "log₁₀ of rates in s⁻¹ over one saddle at one site, by harmonic transition-state theory. Each takes its method's energies, and r²SCAN+rVV10's quantum vibrations of the atoms that the zero-point terms cover, with those under 50 cm⁻¹ raised to that. The spread is that of the methods with dispersion. It isn't the whole error, since tunnelling, other paths, anharmonic motion and the other atoms' entropy are left out. None is given where a barrier is too low for the theory, or from a molecule that the method binds by under 3kT. They haven't been checked against measurements, and aren't rates of growth or etching.", "tables": [{"of": "From the gas over the saddle. It's for a free site and an ideal gas at 1 Torr, and holds while adsorbed molecules mostly desorb again. None is given where they would mostly fill the site.", "rates": [{"celsius": 300, "log10_per_second": {"r²SCAN+rVV10": -6.2, "CCSD(T) on a cluster": -7.1, "HSE06-D3(BJ)": -5.2, "rev-vdW-DF2": -6.8, "RPBE": -13.4, "ωB97M-V on a cluster": -7.0}, "spread_in_decades": 1.9}, {"celsius": 400, "log10_per_second": {"r²SCAN+rVV10": -5.0, "CCSD(T) on a cluster": -5.8, "HSE06-D3(BJ)": -4.2, "rev-vdW-DF2": -5.5, "RPBE": -11.2, "ωB97M-V on a cluster": -5.7}, "spread_in_decades": 1.6}, {"celsius": 500, "log10_per_second": {"r²SCAN+rVV10": -4.2, "CCSD(T) on a cluster": -4.8, "HSE06-D3(BJ)": -3.5, "rev-vdW-DF2": -4.6, "RPBE": -9.5, "ωB97M-V on a cluster": -4.8}, "spread_in_decades": 1.3}]}, {"of": "From the adsorbed complex over the saddle. The molecule can desorb instead, so this doesn't rank gases by how readily they react.", "rates": [{"celsius": 300, "log10_per_second": {"r²SCAN+rVV10": 0.1, "CCSD(T) on a cluster": -1.1, "HSE06-D3(BJ)": -0.3, "rev-vdW-DF2": 0.0, "RPBE": null, "ωB97M-V on a cluster": -1.0}, "spread_in_decades": 1.2}, {"celsius": 400, "log10_per_second": {"r²SCAN+rVV10": 2.0, "CCSD(T) on a cluster": 0.9, "HSE06-D3(BJ)": 1.6, "rev-vdW-DF2": 1.8, "RPBE": null, "ωB97M-V on a cluster": 1.0}, "spread_in_decades": 1.1}, {"celsius": 500, "log10_per_second": {"r²SCAN+rVV10": 3.4, "CCSD(T) on a cluster": 2.5, "HSE06-D3(BJ)": 3.1, "rev-vdW-DF2": 3.2, "RPBE": null, "ωB97M-V on a cluster": 2.5}, "spread_in_decades": 0.9}]}, {"of": "Backwards from the path's end over the saddle.", "rates": [{"celsius": 300, "log10_per_second": {"r²SCAN+rVV10": 0.1, "CCSD(T) on a cluster": -1.0, "HSE06-D3(BJ)": -0.5, "rev-vdW-DF2": 1.9, "RPBE": 0.8, "ωB97M-V on a cluster": -1.2}, "spread_in_decades": 3.1}, {"celsius": 400, "log10_per_second": {"r²SCAN+rVV10": 2.0, "CCSD(T) on a cluster": 1.1, "HSE06-D3(BJ)": 1.5, "rev-vdW-DF2": 3.6, "RPBE": 2.6, "ωB97M-V on a cluster": 0.9}, "spread_in_decades": 2.7}, {"celsius": 500, "log10_per_second": {"r²SCAN+rVV10": 3.4, "CCSD(T) on a cluster": 2.6, "HSE06-D3(BJ)": 3.0, "rev-vdW-DF2": 4.8, "RPBE": 3.9, "ωB97M-V on a cluster": 2.4}, "spread_in_decades": 2.4}]}]}, "states": {"about": "All of these are r²SCAN+rVV10's, unless a key names another method. An atom's number is its place in the cell, and a bonded neighbour is any atom within about 1.3 times the sum of the covalent radii, which at a saddle can be a mere contact. Energies count from the surface before the step, with any arriving gas far away. An imaginary wavenumber is from DFT's curvature along a direction that the optimiser's model gave, so its size is a lower limit. Stiff vibrations are the harmonic ones above 1300 cm⁻¹, of the atoms around the reacting bonds alone. Bader's charges are left out where their basins were doubtful, and on a slab with covalent bonds between like atoms, where their signs can mislead. Löwdin's are on another scale, and are too positive by the electrons that their orbitals miss, as their mean shows. A slab's gap and edges are those of the whole thin slab at its k-points, surface states and underside included, so they aren't the material's own. Those points omit Γ, so they can overstate even the slab's gap, and serve only to compare states. Where a molecule has no bound empty level, its LUMO is a state of its box. The dipole is the whole cell's, and is positive where its positive end is on top.", "in_order": [{"state": "the surface before the step", "is": "a minimum", "lengths_Å": {"Ge8–H83": 1.54}, "stiff_vibrations_per_cm": [2039, 2040, 2045], "bonded_neighbours_Å": {"Ge8": "H83 1.54, Ge5 2.43, Ge4 2.43, Ge20 2.44", "H83": "Ge8 1.54"}, "loewdin_charges_e": {"Ge8": 0.09, "H83": -0.02, "mean of all atoms": 0.03}, "gap_eV": {"r²SCAN+rVV10": 2.12, "HSE06-D3(BJ)": 2.48}, "band_edges_from_the_vacuum_eV": {"r²SCAN+rVV10": {"highest_filled": -4.96, "lowest_empty": -2.84}, "HSE06-D3(BJ)": {"highest_filled": -5.13, "lowest_empty": -2.65}}, "dipole_e_Å": 0.01}, {"state": "the arriving gas", "is": "a molecule of SnCl₂", "bonded_neighbours_Å": {"Sn85": "Cl86 2.37, Cl87 2.37"}, "loewdin_charges_e": {"Sn85": 0.79, "mean of all atoms": 0.04}, "homo_lumo_gap_eV": {"r²SCAN+rVV10": 3.53, "HSE06-D3(BJ)": 4.16}}, {"state": "the adsorbed complex", "is": "a minimum off the path, the lowest that was found with the gas whole, which may lie at another site", "energy_eV": -0.65, "lengths_Å": {"Sn85–H83": 2.11, "Sn85–Ge8": 3.6}, "stiff_vibrations_per_cm": [1719, 2078, 2082], "bonded_neighbours_Å": {"Ge8": "H83 1.60, Ge5 2.43, Ge4 2.43, Ge20 2.43", "H83": "Ge8 1.60, Sn85 2.11", "Sn85": "H83 2.11, Cl87 2.41, Cl86 2.41"}, "loewdin_charges_e": {"Ge8": 0.17, "H83": -0.1, "Sn85": 0.71, "mean of all atoms": 0.03}, "gap_eV": {"r²SCAN+rVV10": 1.85, "HSE06-D3(BJ)": 2.23}, "dipole_e_Å": -0.41}, {"state": "the path's start", "is": "a minimum", "energy_eV": -0.58, "lengths_Å": {"Sn85–Ge8": 3.58, "Sn85–H83": 2.19, "Ge8–H83": 1.6}}, {"state": "the saddle", "is": "a saddle", "energy_eV": 0.8, "lengths_Å": {"Sn85–Ge8": 2.76, "Sn85–H83": 1.87, "Ge8–H83": 2.28}, "angles_deg": {"H83–Ge8–Sn85": 42, "Ge8–H83–Sn85": 83}, "imaginary_wavenumber_per_cm": 256, "stiff_vibrations_per_cm": [1390, 2052, 2076], "bonded_neighbours_Å": {"Ge8": "Ge5 2.44, Ge4 2.44, Ge20 2.44, Sn85 2.76", "H83": "Sn85 1.87", "Sn85": "H83 1.87, Cl87 2.38, Cl86 2.38, Ge8 2.76"}, "loewdin_charges_e": {"Ge8": 0.13, "H83": -0.15, "Sn85": 0.61, "mean of all atoms": 0.03}, "gap_eV": {"r²SCAN+rVV10": 1.19, "HSE06-D3(BJ)": 1.56}, "dipole_e_Å": -0.67}, {"state": "the path's end", "is": "a minimum", "energy_eV": -0.68, "lengths_Å": {"Sn85–Ge8": 2.64, "Sn85–H83": 1.71, "Ge8–H83": 3.98}, "stiff_vibrations_per_cm": [1894, 2063, 2066], "bonded_neighbours_Å": {"Ge8": "Ge4 2.44, Ge5 2.44, Ge20 2.44, Sn85 2.64", "H83": "Sn85 1.71", "Sn85": "H83 1.71, Cl87 2.36, Cl86 2.36, Ge8 2.64"}, "loewdin_charges_e": {"Ge8": -0.07, "H83": -0.09, "Sn85": 0.88, "mean of all atoms": 0.03}, "gap_eV": {"r²SCAN+rVV10": 2.1, "HSE06-D3(BJ)": 2.46}, "dipole_e_Å": -0.53}]}, "structures": {"about": "Positions in Å of the reacting groups and the atoms that hold them, with the vacuum along +z. The slab is periodic in its plane, so two bonded atoms may be printed a cell apart. The minima and saddles are r²SCAN+rVV10's.", "the path's start": "Ge4 1.98 4.25 15.19; Ge5 6.02 4.26 15.23; Ge8 4.00 5.61 15.10; Ge20 4.00 7.10 13.18; H83 3.93 6.59 16.36; Sn85 3.59 6.59 18.52; Cl86 4.11 8.93 18.60; Cl87 5.84 5.77 18.70", "the saddle": "Ge4 1.96 4.22 15.18; Ge5 6.05 4.21 15.21; Ge8 4.01 5.53 15.08; Ge20 4.01 7.11 13.21; H83 5.23 7.16 16.11; Sn85 4.17 6.68 17.58; Cl86 4.07 8.89 18.45; Cl87 6.07 5.80 18.74", "the path's end": "Ge4 1.98 4.26 15.21; Ge5 6.02 4.25 15.21; Ge8 4.00 5.63 15.17; Ge20 4.00 7.10 13.22; H83 4.03 8.53 17.89; Sn85 4.00 6.86 17.50; Cl86 2.12 6.03 18.66; Cl87 5.83 5.97 18.67"}, "run_times": ["relaxations with the learned potential PET-MAD and D3(BJ) (84 atoms): 24 s on 8 vCPUs (AMD EPYC).", "search for the step's paths with the learned potential PET-MAD and D3(BJ) (87 atoms): 669 s on 16 vCPUs (AMD EPYC).", "r²SCAN+rVV10 relaxation in our DFT code, with the learned potential PET-MAD choosing the steps, 4 runs (84 to 87 atoms): 80 to 122 s each on 16 vCPUs (AMD EPYC).", "r²SCAN+rVV10 single point in our DFT code, with a search for lower electronic states, 7 runs (84 to 87 atoms): 130 to 433 s each on 16 vCPUs (AMD EPYC, AMD EPYC 9755, Intel Xeon).", "r²SCAN+rVV10 relaxation of a molecule in our DFT code, with the learned potential PET-MAD choosing the steps (3 atoms): 27 s on 8 vCPUs (AMD EPYC 9755).", "r²SCAN+rVV10 single point of a molecule in our DFT code, with a search for lower electronic states (3 atoms): 41 s on 8 vCPUs (Intel Xeon).", "r²SCAN+rVV10 search for saddles and their ends in our DFT code, with the learned potential PET-MAD choosing the steps (87 atoms): 2,052 s on 16 vCPUs (AMD EPYC).", "rev-vdW-DF2 single point of a molecule in our DFT code, with a search for lower electronic states (3 atoms): 28 s on 8 vCPUs (Intel Xeon).", "RPBE single point of a molecule in our DFT code, with a search for lower electronic states (3 atoms): 9 s on 8 vCPUs (Intel Xeon).", "HSE06-D3(BJ) single point of a molecule in our DFT code, with a search for lower electronic states (3 atoms): 26 s on 8 vCPUs (Intel Xeon).", "rev-vdW-DF2 single point in our DFT code, with a search for lower electronic states (84 atoms): 104 s on 16 vCPUs (AMD EPYC).", "RPBE single point in our DFT code, with a search for lower electronic states (84 atoms): 209 s on 16 vCPUs (Intel Xeon).", "HSE06-D3(BJ) single point in our DFT code, with a search for lower electronic states (84 atoms): 21 s on one H200.", "rev-vdW-DF2 single points on 3 structures in our DFT code, with a search for lower electronic states (87 atoms): 484 s on 16 vCPUs (AMD EPYC).", "RPBE single points on 3 structures in our DFT code, with a search for lower electronic states (87 atoms): 721 s on 16 vCPUs (Intel Xeon).", "HSE06-D3(BJ) single points on 3 structures in our DFT code, with a search for lower electronic states (87 atoms): 82 s on one H100.", "r²SCAN+rVV10 force constants by finite differences in our DFT code, 4 runs (84 to 87 atoms): 597 to 1,473 s each on 16 vCPUs (AMD EPYC, Intel Xeon).", "r²SCAN+rVV10 force constants by finite differences in our DFT code (3 atoms): 81 s on 8 vCPUs (Intel Xeon).", "single points of a molecule or a capped cluster in HSE06-D3(BJ), ωB97M-V, r²SCAN+rVV10, in a triple-zeta basis, in our DFT code, 5 runs (3 to 17 atoms): 7 to 41 s each on 8 vCPUs (AMD EPYC, AMD EPYC 9755, Intel Xeon).", "CCSD(T) of a molecule or a capped cluster in a triple-zeta basis, with MP2 in a quadruple-zeta one, in our DFT code (14 atoms): 54 s on 16 vCPUs (AMD EPYC).", "CCSD(T) of a molecule or a capped cluster in a triple-zeta basis, with MP2 in a quadruple-zeta one, in our DFT code (3 atoms): 12 s on 8 vCPUs (Intel Xeon).", "CCSD(T) of a molecule or a capped cluster in a triple-zeta basis, with MP2 in a quadruple-zeta one, in our DFT code, 3 runs (17 atoms): 85 to 194 s each on 32 vCPUs (AMD EPYC, AMD EPYC 9755, Intel Xeon)."]}